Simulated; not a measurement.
{"formula": "AcMoO4Br", "space_group": "C2/m", "property": "spin–orbit splittings at the band edges", "method": {"name": "r²SCAN with spin–orbit coupling", "program": "dft", "known_error": "In our tests on 11 semiconductors with no atom heavier than tellurium, r²SCAN's split-off energies were typically 5% under the measured ones (in Carrier and Wei, arXiv:cond-mat/0403409), while its gaps are usually too narrow, and its spin splittings have had only one test against measurement (Sakano et al., arXiv:1205.3005)."}, "notes": ["The bands, and so the gap, were made self-consistent with spin–orbit coupling, with no atom moved.", "The crystal has an inversion, which with time reversal keeps every level twofold, so no band's spins are split.", "Coordinates of k are in the reciprocal axes of the conventional cell.", "The remaining notes are on the crystal's structure and ground state.", "The crystal lies 34 meV per atom above another structure of this formula, one built by analogy with a form of LaMoO₄Br, in space group Pc.", "The gap in r²SCAN is typically 20 to 30% too narrow, by our tests."], "values": {"r²SCAN_gap_without_the_coupling_eV": 2.65, "r²SCAN_gap_with_the_coupling_eV": 2.61, "valence_top_at": "Γ", "conduction_bottom_at": "zone-boundary point k = (0, 0, 0.5)", "valence_spin_splitting_meV": 0, "valence_spin_splitting_coefficient_α_eV_Å": 0, "conduction_spin_splitting_meV": 0, "conduction_spin_splitting_coefficient_α_eV_Å": 0}, "structure": {"cell": {"a": 11.031, "b": 7.738, "c": 7.294, "beta": 105.18}, "sites": [["Ac", "4i", 0.2324, 0, 0.1358], ["Mo", "4i", 0.3656, 0, 0.7411], ["O", "4i", 0.2983, 0, 0.4955], ["O", "4i", 0.4708, 0, 0.2136], ["O", "8j", 0.186, 0.3214, 0.1434], ["Br", "4i", 0.022, 0, 0.7528]], "relaxed_in": "r²SCAN", "starting_structure": "a calculated one from the Alexandria database"}, "ground_state": {"method": "r²SCAN", "program": "dft", "energy_above_hull_meV_per_atom": 34, "magnetic_order": "none"}, "notes_on_the_results": {"notes": ["Without the coupling, neither edge is a threefold level that lies clear of the other bands, so no split-off energy is given."]}, "run_times": {"this_property": ["r²SCAN+SOC single point with band energies (14 atoms, 30 k-points, with a search for the band edges over many further k-points): 3.4 min on 16 vCPUs (AMD EPYC)."]}}